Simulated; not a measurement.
{"formula": "LaNb3O9", "space_group": "C2/m", "property": "spin–orbit splittings at the band edges", "method": {"name": "r²SCAN with spin–orbit coupling", "program": "dft", "known_error": "In our tests on 11 semiconductors with no atom heavier than tellurium, r²SCAN's split-off energies were typically 5% under the measured ones (in Carrier and Wei, arXiv:cond-mat/0403409), while its gaps are usually too narrow, and its spin splittings have had only one test against measurement (Sakano et al., arXiv:1205.3005)."}, "notes": ["The bands, and so the gap, were made self-consistent with spin–orbit coupling, with no atom moved.", "The crystal has an inversion, which with time reversal keeps every level twofold, so no band's spins are split.", "Coordinates of k are in the reciprocal axes of the conventional cell.", "The remaining notes are on the crystal's structure and ground state.", "The gap in r²SCAN is typically 20 to 30% too narrow, by our tests."], "caution": "The crystal's structure or ground state is in some doubt; see the notes after the results.", "structure": {"cell": {"a": 16.696, "b": 5.537, "c": 9.747, "beta": 125.32}, "sites": [["La", "4i", 0.1696, 0, 0.0002], ["Nb", "4i", 0.0885, 0, 0.2489], ["Nb", "4i", 0.2413, 0, 0.7294], ["Nb", "4i", 0.4287, 0, 0.2601], ["O", "2a", 0, 0, 0], ["O", "2d", 0, 0.5, 0.5], ["O", "4i", 0.166, 0, 0.4947], ["O", "4i", 0.324, 0, 0.0041], ["O", "8j", 0.0093, 0.2386, 0.7678], ["O", "8j", 0.1641, 0.2432, 0.2298], ["O", "8j", 0.1734, 0.2488, 0.7681]], "relaxed_in": "r²SCAN", "starting_structure": "a calculated one from the Materials Project"}, "values": {"r²SCAN_gap_without_the_coupling_eV": 2.32, "r²SCAN_gap_with_the_coupling_eV": 2.32, "valence_top_at": "zone-boundary point k = (1, 0, 0)", "conduction_bottom_at": "Γ", "valence_spin_splitting_meV": 0, "valence_spin_splitting_coefficient_α_eV_Å": 0, "conduction_spin_splitting_meV": 0, "conduction_spin_splitting_coefficient_α_eV_Å": 0}, "measured": ["Measured on LaNb3O9 (perovskite): band gap 3.22 eV."], "ground_state": {"method": "r²SCAN", "program": "dft", "energy_above_hull_meV_per_atom": 26, "magnetic_order": "none"}, "notes_on_the_results": {"notes": ["Without the coupling, neither edge is a threefold level that lies clear of the other bands, so no split-off energy is given.", "The remaining notes are on the crystal's structure and ground state.", "The crystal lies 26 meV per atom above another structure of this formula, one from Alexandria in space group P2_1/m."]}, "run_times": {"this_property": ["r²SCAN+SOC single point with band energies (26 atoms, 36 k-points, with a search for the band edges): 7.8 min on 16 vCPUs (AMD EPYC)."]}}